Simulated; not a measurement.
{"material": "amorphous SiO₂/largely crystalline HfO₂ with an oxide layer of 50% Al and 50% Sc", "family": "dipole layers between amorphous silica and largely crystalline hafnia", "design": {"dopant": "Sc", "codopant": "Al", "share": 50}, "added_cations_1e14_per_cm2": {"Al": 3.63, "Sc": 3.63}, "method": "Learned potentials made this structure. NEP89 quenched the two films, and PET-MAD relaxed them, and then, with every mass set to 25 u, melted the middle of the stack at 5000 K, held it at 3200 K for 4.5 ps, cooled it to 1400 K in 9 ps and then to 100 K, and relaxed it. r²SCAN at 500 eV (PAW, Γ point, dipole correction) then relaxed it for up to 12 steps, towards 0.12 eV/Å. Atoms tagged 0 stayed where the potentials put them, and those tagged 2 moved as one body. The undoped stacks' and crystalline oxides' values were calculated beforehand in the DFT code, with the same PAW files. A threshold shift is the vacuum step of a blank, which is the same stack with a layer of HfO₂, less this stack's.", "check_against_measurements": "This method missed its check: for six elements, differences between mean shifts were 0.32 V off, where 0.25 was allowed and predicting no change gives 0.44. That supports a large change's direction, and not its size. The other quantities are unchecked. Measured with Al alone, in other stacks: +40 mV for each 10¹⁴/cm² (Suarez-Segovia et al., IEEE Electron Device Letters), and +0.12 V for 0.56 nm of its oxide (Zheng et al., IEEE Transactions on Electron Devices, 2022). Measured with Sc alone, in other stacks: −0.05 V for a whole film of its oxide, with fixed charge taken out (Adachi et al., ECS Transactions 11(4), 157, 2007).", "limits": "There is no silicon channel, gate metal or fixed charge, and the layer was put at the interface by hand. The potentials have no explicit long-range electrostatics. PET-MAD's energies favour large dipoles more than r²SCAN's do, so it probably exaggerates differences between layers. The slab's free faces can set its gap. The melt's height is fixed by an assumed volume for each oxide, which the added thickness mostly repeats.", "note": "This is one small glass. Its step scatters from glass to glass by 0.6 to 1.2 V, depending on the layer, so only the mean of many is a prediction. A state's shares are as the DFT code divides it among the atoms, and another division would give other shares.", "zero_of_the_shifts": "The blank only adds HfO₂ to HfO₂, which should shift nothing, yet its vacuum step lies 0.26 ± 0.05 V from that of the stack with no layer, for an unknown cause. So the zero of these shifts is unsure by about that much, and those from the blank were mostly more negative than the measured ones. This layer's mean shift is negative from the blank and positive from the stack with no layer, so the calculation doesn't show which way it moves a threshold.", "threshold_shift_of_all_cells_V": {"mean": -0.108, "standard_error": 0.071, "cells": 127, "mean_from_the_stack_with_no_layer": 0.156}, "r2SCAN": {"vacuum_step_hafnia_less_silica_eV": -2.731, "slab_gap_eV": 3.648, "highest_filled_state_shares": {"O": 0.95, "Si": 0.03, "Hf": 0.0, "Al": 0.0, "Sc": 0.02}, "lowest_empty_state_shares": {"O": 0.38, "Si": 0.0, "Hf": 0.6, "Al": 0.01, "Sc": 0.0}, "threshold_shift_V": 1.586, "largest_force_left_eV_per_angstrom": 0.084, "dopants": {"Al": {"effective_coordination_number": 4.14, "oxygen_bond_angstrom": 1.78, "share_of_its_oxygens_on_Si": 0.25, "share_of_its_oxygens_on_Hf": 0.69}, "Sc": {"effective_coordination_number": 4.39, "oxygen_bond_angstrom": 2.058, "share_of_its_oxygens_on_Si": 0.33, "share_of_its_oxygens_on_Hf": 0.6}}, "Si_O_Si_bridges": 42, "oxygens_on_one_Si": 12, "O_O_bonds": 0}, "structure_from_the_learned_potentials": {"cell_angstrom": [10.5, 10.5, 29.0], "elements": "O O O O O O O O O Si O O Si Si O Si Si Si O O O O O O O Si O O O O O Si O O O O O O O O O O Si Si Si O Si O O O Si O O O Si Si O O Si Si Si O Si O Si Si O O Si O Si Si O Hf O O Hf Hf Hf O O Hf Hf O O O O Hf O O O O Hf Hf Hf Hf Hf O O O O Hf Hf O O O Hf O Hf O O O Hf Hf O O Hf O O Hf O Hf O O O Hf Hf O O O O O O Hf O O O O O O O O O O O O O Al O O O O Sc Sc O Al Sc Al Al O Sc O O O", "tags": "01101110110101000101001000100111001000011100110111111101000100000100111121112212122111121122111111222112222212221121222222121221111122122212111111111111111111111111", "positions_angstrom": [[2.528, 2.356, 7.98], [2.75, 7.739, 11.08], [0.967, 9.52, 10.054], [9.384, 2.866, 5.707], [2.46, 3.217, 12.25], [0.381, 4.948, 12.174], [7.249, 8.771, 13.123], [5.701, 1.542, 8.365], [4.247, 2.077, 10.558], [1.548, 7.992, 10.066], [9.777, 0.232, 5.976], [0.361, 7.04, 10.557], [1.121, 2.605, 8.754], [3.15, 0.072, 13.764], [4.651, 5.591, 5.437], [5.046, 5.304, 8.591], [5.757, 1.38, 6.752], [9.89, 9.945, 9.995], [10.267, 6.33, 7.792], [9.36, 0.956, 10.339], [6.161, 8.542, 8.094], [0.676, 4.146, 8.597], [4.82, 6.902, 12.348], [8.3, 8.687, 6.425], [2.06, 7.514, 8.578], [2.782, 2.344, 6.361], [2.946, 0.628, 12.238], [6.246, 7.569, 5.652], [6.214, 5.723, 7.56], [9.198, 9.122, 11.225], [8.844, 6.719, 12.223], [9.961, 5.948, 11.314], [2.756, 3.814, 5.673], [6.211, 10.37, 6.278], [7.024, 2.369, 10.336], [10.495, 1.789, 7.912], [9.468, 9.701, 8.431], [2.093, 6.323, 6.268], [4.251, 1.66, 6.139], [4.9, 8.89, 10.42], [1.539, 2.017, 10.222], [7.171, 7.781, 10.523], [6.706, 8.83, 6.598], [8.045, 3.649, 6.293], [4.33, 7.442, 10.916], [8.876, 1.34, 14.676], [3.29, 5.213, 6.256], [0.054, 7.4, 15.029], [10.448, 9.989, 16.062], [4.664, 6.422, 9.693], [2.797, 1.962, 11.296], [5.5, 4.029, 9.398], [7.054, 10.319, 9.893], [7.492, 0.933, 12.298], [1.117, 7.121, 7.306], [7.774, 1.013, 10.742], [1.428, 1.684, 5.712], [7.371, 4.934, 5.465], [9.78, 4.975, 8.559], [1.55, 4.263, 13.095], [6.162, 5.963, 5.954], [6.855, 2.518, 6.317], [9.676, 9.382, 6.86], [8.59, 4.231, 7.733], [10.389, 1.69, 6.28], [6.336, 8.901, 9.677], [3.717, 4.89, 7.786], [0.492, 8.458, 6.615], [8.071, 8.121, 11.853], [9.241, 5.17, 10.069], [5.556, 2.471, 9.678], [6.881, 5.113, 14.85], [3.526, 9.085, 23.563], [3.5, 4.291, 18.29], [1.804, 0.663, 17.897], [4.62, 2.81, 17.384], [1.776, 2.684, 23.133], [1.777, 7.934, 23.13], [9.55, 3.185, 15.213], [7.028, 6.644, 23.499], [1.694, 3.462, 18.14], [3.526, 5.27, 22.032], [5.277, 7.933, 23.131], [4.256, 7.111, 14.999], [6.937, 4.578, 16.405], [10.176, 2.788, 19.36], [7.114, 5.601, 19.842], [0.03, 0.02, 22.032], [2.151, 9.346, 14.047], [7.246, 6.7, 14.998], [0.024, 3.835, 23.556], [5.275, 9.4, 21.743], [1.744, 1.788, 19.469], [5.092, 1.453, 19.477], [5.371, 6.754, 19.458], [0.502, 9.708, 18.025], [6.677, 2.808, 17.054], [6.924, 8.076, 19.377], [0.027, 6.646, 23.499], [3.528, 1.395, 23.505], [1.777, 4.149, 21.741], [6.867, 9.454, 17.876], [3.644, 7.386, 16.871], [8.779, 9.404, 21.739], [1.779, 1.422, 21.551], [8.78, 6.675, 21.545], [8.776, 2.682, 23.126], [0.028, 9.087, 23.557], [8.684, 1.428, 19.343], [7.024, 3.833, 23.552], [5.273, 1.421, 21.545], [7.028, 1.394, 23.496], [8.705, 6.853, 19.388], [1.884, 6.933, 19.446], [5.276, 6.672, 21.547], [8.859, 10.255, 18.018], [5.275, 2.683, 23.126], [8.776, 4.152, 21.738], [8.782, 1.424, 21.543], [0.026, 5.269, 22.031], [1.779, 6.671, 21.547], [7.027, 0.017, 22.03], [0.086, 0.315, 19.859], [3.527, 3.836, 23.558], [0.254, 8.085, 19.265], [7.026, 5.269, 22.031], [3.527, 0.018, 22.036], [10.458, 5.522, 19.611], [1.96, 8.566, 16.833], [9.88, 4.547, 16.792], [3.537, 5.498, 19.975], [3.506, 0.328, 19.959], [1.78, 9.398, 21.739], [8.778, 7.936, 23.127], [6.969, 0.198, 19.874], [3.526, 6.644, 23.503], [0.027, 1.394, 23.502], [5.274, 4.15, 21.736], [3.62, 7.906, 19.043], [7.027, 9.085, 23.556], [6.946, 2.614, 19.068], [8.675, 7.309, 17.519], [8.629, 2.007, 17.057], [5.534, 4.817, 14.078], [8.348, 4.49, 14.359], [2.248, 5.971, 17.721], [6.155, 1.861, 15.348], [8.9, 0.332, 16.156], [5.558, 0.472, 17.72], [2.911, 1.267, 14.845], [3.589, 2.854, 19.738], [0.69, 3.497, 14.263], [7.013, 0.494, 14.012], [5.993, 8.269, 14.743], [4.841, 5.813, 17.758], [1.036, 8.797, 15.241], [4.415, 1.12, 15.991], [4.206, 5.914, 13.656], [0.101, 4.196, 18.364], [7.428, 9.8, 15.835], [9.197, 6.409, 15.823], [2.596, 5.323, 13.674], [4.772, 10.152, 14.263], [5.438, 8.382, 16.918]]}, "structure_after_r2SCAN": {"cell_angstrom": [10.5, 10.5, 29.0], "elements": "O O O O O O O O O Si O O Si Si O Si Si Si O O O O O O O Si O O O O O Si O O O O O O O O O O Si Si Si O Si O O O Si O O O Si Si O O Si Si Si O Si O Si Si O O Si O Si Si O Hf O O Hf Hf Hf O O Hf Hf O O O O Hf O O O O Hf Hf Hf Hf Hf O O O O Hf Hf O O O Hf O Hf O O O Hf Hf O O Hf O O Hf O Hf O O O Hf Hf O O O O O O Hf O O O O O O O O O O O O O Al O O O O Sc Sc O Al Sc Al Al O Sc O O O", "tags": "01101110110101000101001000100111001000011100110111111101000100000100111121112212122111121122111111222112222212221121222222121221111122122212111111111111111111111111", "positions_angstrom": [[2.528, 2.356, 7.98], [2.833, 7.808, 11.059], [1.024, 9.533, 10.022], [9.384, 2.866, 5.707], [2.596, 3.142, 12.182], [0.474, 4.87, 12.106], [7.33, 8.719, 13.014], [5.701, 1.542, 8.365], [4.336, 1.983, 10.554], [1.604, 8.007, 10.064], [9.777, 0.232, 5.976], [0.456, 7.025, 10.585], [1.121, 2.605, 8.754], [3.196, -0.122, 13.612], [4.651, 5.591, 5.437], [5.046, 5.304, 8.591], [5.757, 1.38, 6.752], [9.95, 9.954, 9.97], [10.267, 6.33, 7.792], [9.436, 0.969, 10.324], [6.161, 8.542, 8.094], [0.676, 4.146, 8.597], [4.909, 6.848, 12.284], [8.3, 8.687, 6.425], [2.06, 7.514, 8.578], [2.782, 2.344, 6.361], [2.955, 0.503, 12.124], [6.246, 7.569, 5.652], [6.214, 5.723, 7.56], [9.295, 9.128, 11.22], [8.941, 6.692, 12.205], [10.052, 5.912, 11.296], [2.756, 3.814, 5.673], [6.211, 10.37, 6.278], [7.117, 2.423, 10.219], [10.495, 1.789, 7.912], [9.468, 9.701, 8.431], [2.093, 6.323, 6.268], [4.251, 1.66, 6.139], [5.041, 8.9, 10.48], [1.568, 1.985, 10.203], [7.31, 7.764, 10.424], [6.706, 8.83, 6.598], [8.045, 3.649, 6.293], [4.398, 7.462, 10.884], [9.002, 1.036, 14.474], [3.29, 5.213, 6.256], [0.197, 7.07, 14.805], [10.509, 9.654, 15.846], [4.683, 6.466, 9.647], [2.859, 1.871, 11.226], [5.448, 4.042, 9.449], [7.14, 10.329, 9.836], [7.498, 0.998, 12.192], [1.117, 7.121, 7.306], [7.838, 1.058, 10.647], [1.428, 1.684, 5.712], [7.371, 4.934, 5.465], [9.78, 4.975, 8.559], [1.637, 4.153, 13.001], [6.162, 5.963, 5.954], [6.855, 2.518, 6.317], [9.676, 9.382, 6.86], [8.59, 4.231, 7.733], [10.389, 1.69, 6.28], [6.429, 8.904, 9.652], [3.717, 4.89, 7.786], [0.492, 8.458, 6.615], [8.187, 8.079, 11.767], [9.273, 5.17, 10.076], [5.598, 2.478, 9.662], [6.973, 4.879, 14.589], [3.624, 8.76, 23.311], [3.578, 4.003, 18.039], [1.874, 0.364, 17.659], [4.746, 2.563, 17.164], [1.874, 2.36, 22.881], [1.875, 7.609, 22.879], [9.625, 2.897, 14.973], [7.126, 6.319, 23.248], [1.778, 3.161, 17.897], [3.624, 4.945, 21.78], [5.375, 7.608, 22.88], [4.384, 6.894, 14.849], [7.028, 4.351, 16.152], [10.274, 2.479, 19.125], [7.204, 5.289, 19.595], [0.128, -0.305, 21.78], [2.232, 9.123, 13.876], [7.338, 6.467, 14.744], [0.122, 3.51, 23.304], [5.373, 9.075, 21.491], [1.821, 1.484, 19.221], [5.165, 1.177, 19.237], [5.483, 6.467, 19.205], [0.578, 9.397, 17.804], [6.79, 2.589, 16.842], [7.057, 7.764, 19.137], [0.125, 6.321, 23.247], [3.626, 1.07, 23.253], [1.875, 3.824, 21.489], [6.938, 9.207, 17.687], [3.726, 7.121, 16.688], [8.877, 9.079, 21.487], [1.877, 1.097, 21.299], [8.878, 6.35, 21.293], [8.874, 2.358, 22.874], [0.126, 8.762, 23.305], [8.768, 1.14, 19.098], [7.122, 3.508, 23.3], [5.371, 1.096, 21.293], [7.126, 1.069, 23.244], [8.806, 6.55, 19.134], [1.963, 6.614, 19.212], [5.374, 6.347, 21.296], [8.958, 9.965, 17.801], [5.373, 2.358, 22.874], [8.874, 3.827, 21.486], [8.88, 1.099, 21.291], [0.124, 4.944, 21.779], [1.877, 6.346, 21.296], [7.125, -0.308, 21.778], [0.183, 0.001, 19.632], [3.625, 3.511, 23.307], [0.338, 7.773, 19.055], [7.124, 4.944, 21.779], [3.625, -0.307, 21.785], [10.57, 5.195, 19.376], [2.028, 8.269, 16.641], [9.939, 4.224, 16.568], [3.627, 5.176, 19.731], [3.61, 0.016, 19.713], [1.878, 9.073, 21.487], [8.876, 7.611, 22.876], [7.058, -0.118, 19.622], [3.624, 6.319, 23.251], [0.125, 1.069, 23.251], [5.372, 3.825, 21.485], [3.698, 7.595, 18.857], [7.125, 8.76, 23.304], [7.04, 2.315, 18.865], [8.827, 6.966, 17.269], [8.707, 1.72, 16.847], [5.607, 4.606, 13.838], [8.436, 4.229, 14.119], [2.341, 5.676, 17.478], [6.276, 1.639, 15.164], [8.988, 0.039, 15.95], [5.604, 0.194, 17.494], [2.956, 1.049, 14.717], [3.666, 2.554, 19.487], [0.781, 3.306, 14.111], [7.101, 0.271, 13.817], [6.084, 8.054, 14.576], [4.933, 5.522, 17.528], [1.124, 8.497, 15.032], [4.518, 0.9, 15.785], [4.296, 5.742, 13.489], [0.188, 3.883, 18.12], [7.486, 9.547, 15.672], [9.307, 6.093, 15.551], [2.668, 5.208, 13.619], [4.818, 9.955, 14.107], [5.527, 8.094, 16.791]]}, "run_times": ["melt and quench of 2 cells with the learned potential PET-MAD, 64 runs (164 atoms): 2,060 to 5,225 s each on 4 vCPUs (AMD EPYC, Intel Xeon).", "r²SCAN relaxation, 128 runs (164 atoms): 98 to 963 s each on 16 vCPUs (AMD EPYC, Intel Xeon).", "HSE06 single point, 4 runs (164 atoms): 377 to 1,376 s each on 16 vCPUs (AMD EPYC, Intel Xeon)."]}